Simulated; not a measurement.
{"formula": "Nb3Sn", "space_group": "Pm-3n", "property": "the elastic constants, and the bulk, shear and Young's moduli", "method": {"name": "small strains, starting from the crystal as relaxed in BLYP", "program": "our DFT code", "run_in": "BLYP", "as_run": ["Our DFT code strained the relaxed crystal, in BLYP."], "in_general": "The cell is strained slightly along each independent direction, its atoms are relaxed, and the elastic constants are read from the stresses, in the ground state's own method and magnetic order. The moduli are Hill's means for a dense polycrystal at 0 K. They say how a perfect crystal gives at first, and nothing of when it yields or breaks. Our DFT code, VASP or ABINIT gives the forces and stresses, and our own scripts fit the constants to them. Outside our DFT code they also relax the atoms, and they correct VASP's stress for its cutoff."}, "notes": ["Our DFT code strained the relaxed crystal, in BLYP."], "caution": "Some of these results are doubtful; see the notes after them.", "structure": {"cell": {"a": 5.393}, "sites": [["Nb", "6c", 0.25, 0, 0.5], ["Sn", "2a", 0, 0, 0]], "relaxed_in": "BLYP", "starting_structure": "a measured one from the Crystallography Open Database"}, "values": {"bulk_modulus_in_GPa": null, "shear_modulus_in_GPa": null, "Young's_modulus_in_GPa": null}, "notes_on_the_results": {"notes": ["Stiffness: no reliable result. Two cells with opposite strains lie on average 3.34 meV per atom lower than they would if their stress were linear in the strain, so the stresses give no reliable elastic constants. That happens where a strain of that size tips the atoms towards another arrangement.", "A linear fit to the stresses all the same gives, in GPa, C₁₁ = 184, C₁₂ = 127, C₄₄ = 8.8 (atoms relaxed under strains of about 2%). Hill's mean of those gives a bulk modulus of 146 GPa and a shear modulus of 14.4 GPa. These numbers may be far off, and don't count as results."]}, "run_times": {"this_calculation": ["Our DFT code, BLYP relaxation in a fixed cell for the elastic constants, 3 runs (8 atoms, 13×13×13 k-mesh): from 2 s (1 step) to 62 s (6 steps) on 16 vCPUs, summing to 94 s.", "Our DFT code, BLYP single point for the elastic constants (8 atoms, 13×13×13 k-mesh): 14 s on 4 vCPUs (Intel Xeon).", "Together these used 26 vCPU-minutes."]}}